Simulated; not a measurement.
{"formula": "Sr2RhTaO6", "space_group": "I4/m", "property": "Seebeck coefficient against doping and temperature", "of": {"carriers": "holes"}, "method": {"name": "Boltzmann equation at a constant relaxation time, on HSE06's bands with spin–orbit coupling, as our own script fitted them to its levels and r²SCAN's", "program": "The DFT code and BoltzTraP2 26.3.1", "known_error": "In our only tests with gaps over 1 eV in r²SCAN, on three oxides and TiCoSb, whose gaps reach 2.2 eV, it fell short of all 14 measured coefficients, typically by a third."}, "notes": ["BoltzTraP2 interpolated the bands from 393 k-points that symmetry leaves distinct, and misses further points near the edges by about 1 meV.", "Each mass is that of one parabolic band with as many holes and the same conductivity or Seebeck coefficient.", "The values without an axis are for grains of all orientations side by side.", "While one sign of carrier conducts, the coefficient depends on how the relaxation time changes with energy, and not on its length. The second set of values has scattering in proportion to the density of states, which in doped crystals missed measurements by more, nearly always falling short, and sometimes had the wrong sign.", "Doping only moves the Fermi level in the static crystal's bands, which is crude at 10²¹ per cm³. Phonon drag and polarons are left out, and whether the crystal can be so doped or so heated isn't calculated.", "The remaining notes are on the crystal's structure and ground state.", "In our tests on compounds of Rh, Ir, Pd, Pt or Au with oxygen or a halogen, the gap in r²SCAN was typically 30 to 50% narrower than HSE06's, which may itself be too wide."], "caution": "Some of these results are doubtful; see the notes after them.", "values": {"net_doping_per_cm3": [1e+18, 1e+19, 1e+20, 1e+21], "seebeck_coefficient_microvolt_per_K": {"300 K": [716, 518, 324, 146], "600 K": [806, 608, 410, 218], "900 K": [851, 652, 454, 258]}, "seebeck_coefficient_with_scattering_by_density_of_states_microvolt_per_K": {"300 K": [606, 410, 227, 106], "600 K": [748, 550, 355, 180], "900 K": [812, 614, 417, 229]}, "seebeck_coefficient_by_axis_microvolt_per_K": {"a": {"300 K": [722, 524, 330, 157], "600 K": [819, 620, 423, 230], "900 K": [861, 663, 465, 268]}, "c": {"300 K": [710, 512, 318, 135], "600 K": [790, 592, 394, 201], "900 K": [835, 637, 439, 244]}}, "conductivity_over_relaxation_time_1e18_per_ohm_m_s": {"300 K": [0.011, 0.11, 1.1, 10], "600 K": [0.01, 0.1, 1.0, 9.7], "900 K": [0.0095, 0.095, 0.94, 9.3]}, "conductivity_over_relaxation_time_by_axis_1e18_per_ohm_m_s": {"a": {"300 K": [0.0087, 0.087, 0.86, 8.3], "600 K": [0.0085, 0.085, 0.85, 8.4], "900 K": [0.0084, 0.084, 0.84, 8.4]}, "c": {"300 K": [0.016, 0.16, 1.6, 15], "600 K": [0.013, 0.13, 1.3, 12], "900 K": [0.011, 0.11, 1.1, 11]}}, "fermi_level_below_the_valence_band_top_eV": {"300 K": [-0.14, -0.08, -0.02, 0.06], "600 K": [-0.35, -0.23, -0.11, 0.03], "900 K": [-0.57, -0.39, -0.21, -0.02]}, "conductivity_mass_in_electron_masses": {"300 K": [2.5, 2.5, 2.5, 2.7], "600 K": [2.8, 2.8, 2.8, 2.9], "900 K": [3.0, 3.0, 3.0, 3.0]}, "seebeck_mass_in_electron_masses": {"300 K": [5.6, 5.6, 5.7, 5.9], "600 K": [5.6, 5.6, 5.6, 5.6], "900 K": [5.3, 5.3, 5.3, 5.2]}, "highest_power_factor_over_relaxation_time_1e10_W_per_m_K2_s": {"300 K": 22, "600 K": 46, "900 K": 62}, "doping_at_that_power_factor_per_cm3": {"300 K": 1e+21, "600 K": 1e+21, "900 K": 1e+21}, "seebeck_coefficient_at_that_power_factor_microvolt_per_K": {"300 K": 149, "600 K": 218, "900 K": 258}, "gap_of_these_bands_eV": 2.99}, "structure": {"cell": {"a": 5.593, "c": 8.001}, "sites": [["Sr", "4d", 0, 0.5, 0.25], ["Rh", "2a", 0, 0, 0], ["Ta", "2b", 0, 0, 0.5], ["O", "4e", 0, 0, 0.2534], ["O", "8h", 0.2157, 0.2913, 0]], "relaxed_in": "r²SCAN", "starting_structure": "a calculated one, made by putting other elements into a structure from the Materials Project or the Crystallography Open Database and relaxing it with the learned potential PET-OMat"}, "ground_state": {"method": "r²SCAN", "program": "dft", "energy_above_hull_meV_per_atom": 0, "magnetic_order": "none"}, "notes_on_the_results": {"notes": ["The bands are r²SCAN's, corrected by a fit to HSE06's own levels at 54 k-points. Near the edges the fit misses a point that is left out of it by about 1 meV, on average.", "The bands have a gap of 2.99 eV, against a gap of 1.52 eV in r²SCAN with spin–orbit coupling.", "Within 0.3 eV of their top, the valence bands have maxima at the zone-boundary point k = (0, 0, 1) (one valley), at the zone-boundary point k = (0.5, 0.5, 0) (2 valleys, 0.03 eV lower), at the zone-boundary point k = (0, 0, 1) (one valley, 0.15 eV lower) and at the zone-boundary point k = (0.5, 0.5, 0) (2 valleys, 0.20 eV lower). Here k is in the reciprocal axes of the conventional cell. Valleys with a barrier of under 15 meV between them count as one.", "The highest power factor is sought among the dopings of 10¹⁷ to 10²¹ per cm³ that give the coefficient the carriers' own sign, and leave the Fermi level within 0.5 eV of the gap. At 600 and 900 K it is still rising at one of those limits."]}, "run_times": {"this_property": ["r²SCAN+SOC single point with band energies, 5 runs (10 atoms, 4×4×4 k-mesh): from 10 s (bands at 48 k-points) to 16 s (bands at 100 k-points) on 16 vCPUs (AMD EPYC), summing to 72 s.", "r²SCAN+SOC single point with band energies, 3 runs (10 atoms, 4×4×4 k-mesh): from 9 s (bands at 7 k-points) to 14 s (bands at 11 k-points) on 4 vCPUs (AMD EPYC), summing to 35 s.", "Gaussian-process model of a hybrid's correction to the bands, 3 runs: 1 s each on 4 vCPUs (Intel Xeon), summing to 3 s.", "HSE06+SOC single point with band energies, 2 runs (10 atoms, 3×3×3 k-mesh, light settings): 48 s (bands at 20 k-points) and 51 s (bands at 28 k-points) on 16 vCPUs (AMD EPYC).", "BoltzTraP2, band interpolation and Boltzmann transport (10 atoms, 5 bands, 393 irreducible k-points): 6 s on 4 vCPUs (Intel Xeon).", "BoltzTraP2, band interpolation and search for valleys (10 atoms, 5 bands, 393 irreducible k-points): 3 s on 4 vCPUs (Intel Xeon).", "Together these used 49 vCPU-minutes."]}}